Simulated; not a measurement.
{"formula": "Lu3Ru", "space_group": "Pnma", "property": "Mössbauer parameters", "of": {"nucleus": "99Ru"}, "method": {"name": "r²SCAN", "program": "dft", "known_error": "In our tests its isomer shifts missed 11 measured ones by 0.06 mm/s on average, of a range of 1.9."}, "notes": ["The parameters are for atoms at rest. Velocities are for the γ ray of 89.4 keV. The coupling is eQVzz, for the excited level's tabulated quadrupole moment Q of +231 mb (Stone, IAEA, INDC(NDS)-0833, 2021).", "The isomer shift is against Ru metal, from the density at the nucleus by a straight line that is fitted to the measured shifts of 11 sites. Four of those are complex ions, which we calculated in salts of our own choice. We haven't compared this nucleus's calculated couplings with measured ones.", "Spin–orbit coupling is left out, which can move the gradients at and beside Lu. In our tests it moved some heavy elements' by next to nothing, and Bi's in Bi₂Se₃ by over half."], "structure": {"cell": {"a": 7.172, "b": 8.832, "c": 6.124}, "sites": [["Lu", "4c", 0.0405, 0.25, 0.1261], ["Lu", "8d", 0.1766, 0.0624, 0.668], ["Ru", "4c", 0.3853, 0.25, 0.9655]], "relaxed_in": "r²SCAN", "starting_structure": "a calculated one from the Materials Project"}, "values": {"sites": {"Ru": {"isomer_shift_mm_per_s": 0.29, "quadrupole_coupling_mm_per_s": 0.39, "Vzz_1e21_V_per_m2": 5.0, "asymmetry": 0.0, "Vzz_axis": "along a"}}}, "ground_state": {"method": "r²SCAN", "program": "dft", "energy_above_hull_meV_per_atom": 0, "magnetic_order": "none"}, "notes_on_the_results": {"notes": ["By Löwdin's projections, Ru's d orbitals hold 7.62 electrons, and dxy + dx²−y² − (dxz + dyz)/2 − dz² is −0.04, with z along the axis of Vzz. These counts move charge from anions to cations, so they compare only between sites with like neighbours, and to about 0.03 electron. A positive imbalance makes Vzz more positive, but uneven p orbitals, which aren't counted, often outweigh it."]}, "run_times": {"this_property": ["r²SCAN single point with electric field gradients, 2 runs (16 atoms): 32 s (240 k-points) and 62 s (504 k-points) on 16 vCPUs (AMD EPYC).", "r²SCAN single point (16 atoms, 240 k-points): 31 s on 16 vCPUs (AMD EPYC).", "Together these used 33 vCPU-minutes."]}}